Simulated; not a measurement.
{"film": "amorphous In–Ga–Zn oxide (In:Ga:Zn = 1:3:6)", "defect": "one added H", "method": "Plane-wave PAW DFT in VASP 6.6.1, with the potentials In_d, Ga_d_GW, Zn, O and H, at 450 eV, in a periodic amorphous cell of about 72 metal atoms, made self-consistent at the one k-point (¼, ¼, ¼). Each run begins with a rough one in PBEsol, which in a charged cell gives a BRMIX warning, as it starts from neutral atoms. Every run is a single point at a structure that r²SCAN relaxed in our DFT code, in a cell that a learned potential had quenched. A defect's structure is a minimum from a search about one site. It needn't be the lowest there, nor its charge the stable one. The cell has one defect for about 100 O, and a uniform background cancels any charge. Its O are matched to the perfect film's by the least movement, which also names any vacant site, and a distance from the defect is from the nearest of that site and its H. r²SCAN and LAK are meta-GGAs, and HSE06 is a screened hybrid. A quadrupole coupling, as NMR sees it, is C_Q = eQV_zz/h, where V_zz is the largest principal value in size of the electric field gradient at the nucleus, with the atoms at rest and no spin. η is that tensor's asymmetry, from 0 to 1, and near 1 the sign of C_Q means little. Q is 2.85783 for ²H, −25.58 for ¹⁷O, 772 for ¹¹⁵In, 107 for ⁷¹Ga and 122 for ⁶⁷Zn, in mb (Pyykkö, Mol. Phys. 116, 1328, 2018), the last good to 8%. The cores are frozen, so their polarisation is left out. The atoms described are any H, any hydroxyl's O, the nearest metal to any H on metal and, where electrons are trapped, the nearby metal or pair of metals whose spheres gain most s electrons in r²SCAN. Beside an H, those must also match the metals that hold the electrons in our DFT code. If that leaves no O or no metal, the most changed one is added, which is that within 4 Å whose 1s level the defect moves most, up or down. In, Ga and Zn count as bonded to O within 2.65, 2.35 and 2.5 Å, and to H within 2.45, 2.2 and 2.25, and H to O within 1.3.", "film's_making": "The film is modelled by 8 cubic, periodic and stoichiometric cells of 154 atoms, with no surface and no hydrogen of their own. A learned potential cooled each from a melt, at 10 K/ps from 1,900 to 700 K, at no pressure. r²SCAN relaxed the cells to zero pressure, though a cube keeps a shear stress of about 1 GPa, and aged them: it put a vacancy (neutral, and +2) or a proton at each O, or a hydride beside each metal atom, relaxed, undid that and relaxed again, and kept any form that was over 0.04 eV lower with no O–O or metal–metal bond. A wider search can still find lower ones. A sputtered or ALD film isn't made so, and its structure may differ.", "known_errors": "Against PySCF's r²SCAN with all electrons in 11 small molecules, the gradients at In, Ga and Zn were on average 10 to 12% too small with the usual potentials, and 2 to 4% with semicore ones, which free the next s and p shells. With either they were about 4% too small at O, and 3% too large at H. In four cells of amorphous InGaZnO₄, semicore potentials raised In's by 10%, Ga's by 9% and Zn's by 4%. No value here is corrected for that. In five defects' cells with the usual potentials, a cutoff of 600 eV or four k-points moved an element's in r²SCAN by under 1% on average. No larger cell was tried, and no second code has repeated a film.", "lab_check": "Against seven measured couplings of Zn, Ga and O in crystalline oxides and hydroxides, r²SCAN's median miss was 20%, which misses our bar of 15%, LAK's 20% and HSE06's 18%. r²SCAN's were 20 to 26% too small at three Ga, 43% at the one Zn, and up to 17% too large at three O. With semicore potentials, which we tried afterwards, its median miss was 18%. We found none at In or H, or in a film.", "series": "Quadrupole couplings: added H atoms in amorphous In–Ga–Zn oxide (In:Ga:Zn = 1:3:6)", "cell": {"name": "cell 4, site 70", "atoms_with_no_defect": "In7 Ga21 Zn42 O84", "side_Å": 12.47, "film's_density_g/cm³": 5.44}, "charge": "−1", "hydrogen_is": "H on metal", "atoms_within_4_Å_of_the_defect_or_described_below,_by_their_numbers_in_this_cell,_xyz_in_Å": "H 154: 0.00 0.00 0.00; Zn 61: 1.49 0.58 0.37; Zn 39: -0.97 0.32 1.35; O 118: -2.25 1.47 0.45; Zn 49: -0.33 -0.89 -2.56; O 85: 0.54 2.67 0.02; O 70: 2.18 -1.17 1.17; O 141: 0.49 -2.27 -1.55; O 117: -2.02 -1.36 -1.47; Zn 66: -1.56 -2.52 0.23; O 149: 0.05 -0.21 3.00; O 122: -2.19 -1.30 1.61; Zn 68: 1.34 -2.70 0.26; O 153: 2.89 0.21 -1.03; Zn 36: -3.00 0.25 -0.87; O 113: 1.12 1.48 -2.93; Zn 38: -1.24 3.26 0.32; Ga 22: 1.75 -1.13 2.95; O 88: 2.92 1.71 1.30; Zn 54: 1.28 2.97 -1.76; O 79: -0.08 -3.57 1.11; Ga 8: 2.53 0.30 -2.92", "about_this_form": ["This form came from a search for H on metal, which usually isn't the lowest at this charge: in r²SCAN a hydroxyl beside a metal–metal bond is often lower."], "nuclei": [{"nucleus": "²H of atom 154", "is": "an H on metal", "neighbours_(and_how_many_O_each_metal_has)": "Zn at 1.64 Å (4 O), Zn at 1.69 Å (3 O); nearest O at 2.72 and 2.73 Å", "C_Q_MHz": {"r²SCAN": 0.047, "LAK": 0.048, "HSE06": 0.048}, "η": {"r²SCAN": 0.92, "LAK": 0.92, "HSE06": 0.94}}, {"nucleus": "¹⁷O of atom 79", "is": "the most changed O within 4 Å", "neighbours_(and_how_many_O_each_metal_has)": "Zn at 1.88 Å (4 O), Zn at 1.97 Å (5 O), Zn at 2.01 Å (4 O), Ga at 2.15 Å (5 O)", "from_the_defect_Å": 3.74, "in_the_perfect_film": "Ga at 1.91 Å (4 O), Zn at 1.93 Å (4 O), Zn at 2.01 Å (4 O), Zn at 2.11 Å (4 O)", "moved_from_there_Å": 0.22, "in_the_perfect_film_in_r²SCAN": {"C_Q_MHz": -2.79, "η": 0.75}, "C_Q_MHz": {"r²SCAN": 2.74, "LAK": 2.64, "HSE06": 2.8}, "η": {"r²SCAN": 0.73, "LAK": 0.7, "HSE06": 0.76}}, {"nucleus": "⁶⁷Zn of atom 61", "is": "the nearest metal to an H on metal", "neighbours": "O at 2.01, 2.04, 2.05 and 2.33 Å; H at 1.64 Å; nearest metal Zn at 2.67 Å", "from_the_defect_Å": 1.64, "in_the_perfect_film": "O at 1.87, 1.94, 2.05 and 2.11 Å; nearest metal Zn at 2.81 Å", "moved_from_there_Å": 0.15, "in_the_perfect_film_in_r²SCAN": {"C_Q_MHz": -29.8, "η": 0.4}, "C_Q_MHz": {"r²SCAN": -19.6, "LAK": -20.2, "HSE06": -20.7}, "η": {"r²SCAN": 0.93, "LAK": 0.9, "HSE06": 0.88}}], "other_atoms_within_4_Å": {"columns": "the atom (and its neighbours), its distance from the defect in Å, C_Q in MHz in the perfect film in r²SCAN, the same here in r²SCAN, LAK and HSE06, and η here in r²SCAN", "rows": ["Zn 39 (3 O and 1 H, was 4 O) 1.69 36.7 22.5 22.9 23.1 0.93", "O 118 (Zn4) 2.72 2.04 1.99 1.80 2.09 0.12", "Zn 49 (3 O, was 4 O) 2.73 -38.6 41.5 42.1 -42.7 0.95", "O 85 (Zn4) 2.73 -2.21 2.24 2.15 2.29 0.70", "O 70 (Ga2Zn2, was GaZn2) 2.74 4.67 -2.91 -2.76 -3.07 0.62", "O 141 (Zn4) 2.79 -2.45 -2.41 -2.34 -2.46 0.66", "O 117 (GaZn3) 2.85 -1.97 1.83 1.85 -1.89 0.95", "Zn 66 (4 O) 2.97 35.9 33.1 33.9 33.4 0.35", "O 149 (GaZn3) 3.00 3.01 1.66 1.59 1.72 0.96", "O 122 (GaZn3) 3.01 -2.68 -2.75 -2.62 -2.85 0.30", "Zn 68 (4 O) 3.02 19.9 -26.8 -27.1 -28.1 0.94", "O 153 (Ga2Zn2) 3.07 2.53 2.24 2.17 2.32 0.90", "Zn 36 (4 O) 3.13 13.9 12.3 12.6 12.7 0.30", "O 113 (GaZn2, was GaZn3) 3.47 -3.02 3.90 3.59 4.09 0.94", "Zn 38 (4 O) 3.50 37.4 37.4 38.1 37.8 0.71", "Ga 22 (4 O) 3.61 -18.1 -18.6 -18.7 -19.5 0.59", "O 88 (GaZn3) 3.62 -3.45 -3.17 -2.97 -3.33 0.56", "Zn 54 (4 O) 3.68 22.1 21.1 21.5 21.6 0.56", "Ga 8 (4 O) 3.88 24.6 22.0 21.9 23.1 0.24"]}, "run_times": ["r²SCAN ground state, with core levels and field gradients, in VASP, 2 runs (154 to 155 atoms): 477 to 632 s each on 16 vCPUs (AMD EPYC, Intel Xeon).", "LAK ground state, with core levels and field gradients, in VASP (155 atoms): 504 s on 16 vCPUs (Intel Xeon).", "HSE06 ground state, with core levels and field gradients, in VASP (155 atoms): 1,921 s on 16 vCPUs (AMD EPYC)."]}